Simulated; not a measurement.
{"material": "amorphous SiO₂/largely crystalline HfO₂ with an oxide layer of 50% Na and 50% Zr", "family": "dipole layers between amorphous silica and largely crystalline hafnia", "design": {"dopant": "Zr", "codopant": "Na", "share": 50}, "added_cations_1e14_per_cm2": {"Na": 3.63, "Zr": 3.63}, "method": "Learned potentials made this structure. NEP89 quenched the two films, and PET-MAD relaxed them, and then, with every mass set to 25 u, melted the middle of the stack at 5000 K, held it at 3200 K for 4.5 ps, cooled it to 1400 K in 9 ps and then to 100 K, and relaxed it. r²SCAN at 500 eV (PAW, Γ point, dipole correction) then relaxed it for up to 12 steps, towards 0.12 eV/Å. Atoms tagged 0 stayed where the potentials put them, and those tagged 2 moved as one body. The undoped stacks' and crystalline oxides' values were calculated beforehand in the DFT code, with the same PAW files. A threshold shift is the vacuum step of a blank, which is the same stack with a layer of HfO₂, less this stack's.", "check_against_measurements": "This method missed its check: for six elements, differences between mean shifts were 0.32 V off, where 0.25 was allowed and predicting no change gives 0.44. That supports a large change's direction, and not its size. The other quantities are unchecked. No measured shift was compared for Na. No measured shift was compared for Zr.", "limits": "There is no silicon channel, gate metal or fixed charge, and the layer was put at the interface by hand. The potentials have no explicit long-range electrostatics. PET-MAD's energies favour large dipoles more than r²SCAN's do, so it probably exaggerates differences between layers. The slab's free faces can set its gap. The melt's height is fixed by an assumed volume for each oxide, which the added thickness mostly repeats.", "note": "This is one small glass. Its step scatters from glass to glass by 0.6 to 1.2 V, depending on the layer, so only the mean of many is a prediction. A state's shares are as the DFT code divides it among the atoms, and another division would give other shares.", "zero_of_the_shifts": "The blank only adds HfO₂ to HfO₂, which should shift nothing, yet its vacuum step lies 0.26 ± 0.05 V from that of the stack with no layer, for an unknown cause. So the zero of these shifts is unsure by about that much, and those from the blank were mostly more negative than the measured ones.", "threshold_shift_of_all_cells_V": {"mean": -0.966, "standard_error": 0.083, "cells": 127, "mean_from_the_stack_with_no_layer": -0.701}, "r2SCAN": {"vacuum_step_hafnia_less_silica_eV": 1.745, "slab_gap_eV": 2.452, "highest_filled_state_shares": {"O": 0.95, "Si": 0.0, "Hf": 0.04, "Zr": 0.0, "Na": 0.0}, "lowest_empty_state_shares": {"O": 0.68, "Si": 0.26, "Hf": 0.0, "Zr": 0.0, "Na": 0.05}, "threshold_shift_V": -2.743, "largest_force_left_eV_per_angstrom": 0.098, "dopants": {"Na": {"effective_coordination_number": 3.97, "oxygen_bond_angstrom": 2.309, "share_of_its_oxygens_on_Si": 0.31, "share_of_its_oxygens_on_Hf": 0.62}, "Zr": {"effective_coordination_number": 4.8, "oxygen_bond_angstrom": 2.027, "share_of_its_oxygens_on_Si": 0.41, "share_of_its_oxygens_on_Hf": 0.47}}, "Si_O_Si_bridges": 44, "oxygens_on_one_Si": 8, "O_O_bonds": 0}, "structure_from_the_learned_potentials": {"cell_angstrom": [10.5, 10.5, 29.0], "elements": "O O Si Si Si Si O Si O O O Si O O O O O O O O Si Si Si Si O O O O O O O Si O O O O O O Si O Si O O O Si Si Si Si O O Si Si Si O O O Si O O O O O O Si Si Si O O O O O O Hf O O O Hf O Hf O O Hf Hf O Hf O O O O Hf O Hf Hf O O O O O O O O O O O O O O O O Hf O O Hf Hf O Hf O O O O Hf Hf Hf O Hf Hf Hf Hf O O O O O O Hf O O O O Hf Hf O O Hf Zr O Na O O Na O Zr Zr O O O O Na Zr O Na O", "tags": "010000111110011101010010010000100010011011011011111011111011000100110000112111222221222122211122112221212111111212222112121212211211222112112121111111111111111111", "positions_angstrom": [[1.488, 1.186, 7.053], [3.652, 1.608, 9.66], [5.208, 3.607, 6.397], [2.001, 6.512, 8.618], [0.108, 1.765, 7.747], [2.524, 10.424, 6.827], [0.368, 3.768, 11.171], [8.31, 1.062, 12.219], [3.307, 3.559, 11.287], [4.373, 1.399, 12.163], [7.214, 2.191, 11.769], [10.142, 4.735, 8.047], [2.964, 9.984, 8.346], [10.02, 8.682, 10.098], [4.489, 9.792, 10.525], [8.145, 0.789, 13.754], [0.076, 7.246, 5.253], [6.967, 7.987, 13.866], [6.92, 10.474, 6.265], [6.169, 9.938, 12.441], [5.449, 0.636, 6.599], [6.545, 5.991, 6.538], [4.303, 4.769, 11.611], [3.738, 6.014, 6.262], [5.057, 3.62, 8.013], [6.677, 3.78, 9.946], [7.717, 6.801, 5.783], [5.443, 2.107, 5.92], [2.614, 6.814, 5.429], [1.752, 9.341, 5.895], [1.958, 7.224, 10.083], [5.653, 4.68, 9.076], [9.348, 0.839, 7.238], [1.266, 7.563, 7.622], [7.614, 8.173, 11.073], [9.539, 5.99, 7.227], [3.376, 6.123, 7.847], [3.508, 9.586, 12.94], [9.668, 4.825, 10.885], [9.103, 8.836, 6.368], [4.652, 10.315, 12.116], [0.122, 1.756, 9.381], [10.342, 3.314, 7.267], [9.57, 2.522, 19.038], [7.006, 3.76, 11.554], [9.23, 7.217, 6.182], [3.26, 2.002, 11.165], [6.552, 8.327, 12.349], [4.651, 5.375, 10.13], [9.195, 4.531, 9.348], [0.38, 2.154, 10.955], [4.172, 0.146, 9.224], [6.876, 8.509, 15.45], [8.367, 4.578, 11.827], [10.187, 6.311, 11.139], [1.241, 8.213, 12.228], [0.526, 7.674, 10.921], [7.96, 9.428, 8.462], [1.765, 1.507, 11.461], [8.247, 0.115, 10.827], [6.523, 4.466, 5.971], [3.907, 4.44, 5.834], [3.986, 0.092, 6.08], [8.45, 9.18, 10.086], [1.427, 7.761, 6.005], [8.323, 10.082, 7.036], [5.709, 4.339, 12.309], [3.32, 5.605, 12.522], [5.176, 6.732, 6.072], [1.083, 5.178, 8.658], [6.45, 5.825, 8.189], [5.37, 0.556, 8.219], [9.005, 4.18, 18.149], [3.339, 7.464, 14.286], [7.571, 4.208, 21.924], [0.536, 8.921, 15.331], [6.168, 4.03, 17.04], [9.214, 5.526, 20.019], [7.572, 7.989, 23.303], [0.576, 6.742, 21.722], [4.072, 4.214, 21.934], [5.822, 5.324, 22.208], [4.07, 7.992, 23.309], [9.317, 0.292, 20.128], [5.822, 0.08, 22.216], [0.572, 4.213, 21.934], [9.321, 1.443, 23.696], [8.179, 3.304, 16.476], [2.321, 1.448, 23.703], [4.071, 2.744, 23.327], [5.822, 1.445, 23.694], [0.557, 6.475, 19.5], [3.926, 6.775, 19.677], [2.329, 0.203, 20.134], [2.322, 9.14, 23.74], [2.322, 3.892, 23.747], [4.027, 5.8, 17.982], [4.409, 3.259, 17.784], [9.318, 3.888, 23.745], [0.574, 9.467, 21.924], [4.064, 1.495, 21.74], [2.84, 0.588, 15.198], [2.32, 6.698, 23.687], [6.468, 10.088, 15.704], [7.57, 1.49, 21.738], [2.354, 5.39, 20.033], [2.983, 8.516, 16.703], [5.792, 5.923, 20.091], [5.227, 7.537, 11.914], [5.97, 9.751, 18.159], [1.823, 2.638, 18.785], [4.06, 6.743, 21.723], [7.709, 1.529, 19.607], [0.574, 7.99, 23.308], [5.824, 9.136, 23.735], [2.322, 0.086, 22.221], [7.572, 9.463, 21.917], [4.518, 8.593, 19.076], [4.157, 0.376, 17.76], [4.07, 9.467, 21.924], [3.995, 1.787, 16.338], [0.571, 2.743, 23.328], [4.047, 6.621, 16.108], [9.323, 6.693, 23.676], [0.632, 1.26, 19.54], [9.322, 5.324, 22.208], [2.321, 5.33, 22.212], [2.711, 9.533, 18.516], [7.133, 3.348, 18.962], [5.825, 3.89, 23.746], [9.379, 0.483, 16.334], [6.029, 0.326, 19.981], [5.82, 6.696, 23.674], [0.573, 1.495, 21.741], [7.572, 2.741, 23.324], [0.908, 10.376, 17.979], [2.099, 7.837, 19.407], [9.32, 9.133, 23.733], [7.3, 8.501, 18.87], [7.528, 6.702, 19.489], [9.323, 0.08, 22.217], [7.231, 0.821, 17.788], [7.57, 6.737, 21.72], [2.46, 4.285, 17.697], [2.392, 9.215, 14.952], [9.989, 7.749, 18.473], [0.812, 1.484, 16.104], [2.343, 5.599, 16.129], [2.428, 3.012, 16.103], [2.337, 4.415, 14.309], [5.814, 2.369, 15.736], [7.702, 1.28, 15.753], [3.257, 7.586, 12.338], [7.51, 5.593, 17.814], [5.327, 5.172, 15.683], [9.808, 1.625, 11.996], [5.705, 7.895, 16.391], [4.044, 1.996, 19.642], [9.885, 9.102, 16.914], [8.327, 8.247, 16.061], [7.23, 1.633, 9.338], [0.426, 4.992, 18.058]]}, "structure_after_r2SCAN": {"cell_angstrom": [10.5, 10.5, 29.0], "elements": "O O Si Si Si Si O Si O O O Si O O O O O O O O Si Si Si Si O O O O O O O Si O O O O O O Si O Si O O O Si Si Si Si O O Si Si Si O O O Si O O O O O O Si Si Si O O O O O O Hf O O O Hf O Hf O O Hf Hf O Hf O O O O Hf O Hf Hf O O O O O O O O O O O O O O O O Hf O O Hf Hf O Hf O O O O Hf Hf Hf O Hf Hf Hf Hf O O O O O O Hf O O O O Hf Hf O O Hf Zr O Na O O Na O Zr Zr O O O O Na Zr O Na O", "tags": "010000111110011101010010010000100010011011011011111011111011000100110000112111222221222122211122112221212111111212222112121212211211222112112121111111111111111111", "positions_angstrom": [[1.488, 1.186, 7.053], [3.644, 1.6, 9.648], [5.208, 3.607, 6.397], [2.001, 6.512, 8.618], [0.108, 1.765, 7.747], [2.524, 10.424, 6.827], [0.404, 3.773, 11.118], [8.341, 1.044, 12.222], [3.361, 3.547, 11.222], [4.403, 1.368, 12.145], [7.222, 2.157, 11.751], [10.142, 4.735, 8.047], [2.964, 9.984, 8.346], [10.025, 8.655, 10.088], [4.547, 9.8, 10.503], [8.24, 0.765, 13.746], [0.076, 7.246, 5.253], [7.046, 7.925, 13.823], [6.92, 10.474, 6.265], [6.19, 9.895, 12.433], [5.449, 0.636, 6.599], [6.545, 5.991, 6.538], [4.318, 4.768, 11.612], [3.738, 6.014, 6.262], [5.057, 3.62, 8.013], [6.674, 3.77, 9.942], [7.717, 6.801, 5.783], [5.443, 2.107, 5.92], [2.614, 6.814, 5.429], [1.752, 9.341, 5.895], [1.953, 7.225, 10.063], [5.653, 4.68, 9.076], [9.348, 0.839, 7.238], [1.266, 7.563, 7.622], [7.602, 8.139, 11.033], [9.539, 5.99, 7.227], [3.376, 6.123, 7.847], [3.52, 9.557, 12.922], [9.678, 4.806, 10.876], [9.103, 8.836, 6.368], [4.675, 10.279, 12.118], [0.159, 1.741, 9.364], [10.342, 3.314, 7.267], [9.733, 2.413, 19.064], [7.016, 3.73, 11.557], [9.23, 7.217, 6.182], [3.288, 1.991, 11.169], [6.56, 8.278, 12.342], [4.661, 5.388, 10.124], [9.189, 4.531, 9.335], [0.413, 2.158, 10.938], [4.172, 0.146, 9.224], [6.999, 8.487, 15.417], [8.387, 4.537, 11.815], [10.187, 6.294, 11.109], [1.244, 8.156, 12.241], [0.536, 7.654, 10.926], [7.96, 9.428, 8.462], [1.788, 1.509, 11.459], [8.27, 0.088, 10.828], [6.523, 4.466, 5.971], [3.907, 4.44, 5.834], [3.986, 0.092, 6.08], [8.457, 9.156, 10.094], [1.427, 7.761, 6.005], [8.323, 10.082, 7.036], [5.724, 4.329, 12.298], [3.314, 5.547, 12.542], [5.176, 6.732, 6.072], [1.083, 5.178, 8.658], [6.45, 5.825, 8.189], [5.37, 0.556, 8.219], [9.165, 4.072, 18.18], [3.432, 7.412, 14.327], [7.752, 4.08, 21.939], [0.672, 8.86, 15.404], [6.31, 3.995, 17.084], [9.388, 5.413, 20.027], [7.753, 7.861, 23.318], [0.758, 6.614, 21.736], [4.253, 4.086, 21.948], [6.003, 5.196, 22.222], [4.251, 7.864, 23.324], [9.485, 0.165, 20.12], [6.003, -0.048, 22.231], [0.753, 4.085, 21.948], [9.502, 1.315, 23.711], [8.323, 3.236, 16.491], [2.502, 1.32, 23.718], [4.252, 2.616, 23.342], [6.003, 1.317, 23.708], [0.727, 6.367, 19.513], [4.112, 6.649, 19.704], [2.5, 0.101, 20.148], [2.503, 9.012, 23.755], [2.502, 3.764, 23.761], [4.306, 5.692, 17.99], [4.571, 3.166, 17.845], [9.499, 3.76, 23.76], [0.755, 9.339, 21.938], [4.245, 1.367, 21.755], [3.006, 0.539, 15.231], [2.501, 6.57, 23.702], [6.589, 10.059, 15.576], [7.751, 1.362, 21.753], [2.541, 5.25, 19.986], [3.15, 8.414, 16.749], [5.977, 5.812, 20.104], [5.222, 7.503, 11.904], [6.114, 9.656, 18.249], [1.967, 2.498, 18.742], [4.241, 6.615, 21.738], [7.891, 1.426, 19.633], [0.754, 7.862, 23.323], [6.005, 9.008, 23.75], [2.503, -0.042, 22.236], [7.753, 9.335, 21.932], [4.676, 8.472, 19.107], [4.302, 0.268, 17.791], [4.251, 9.339, 21.938], [4.159, 1.721, 16.408], [0.752, 2.615, 23.343], [4.232, 6.532, 16.151], [9.504, 6.565, 23.69], [0.789, 1.142, 19.576], [9.503, 5.196, 22.222], [2.502, 5.202, 22.227], [2.86, 9.414, 18.571], [7.309, 3.243, 18.979], [6.006, 3.762, 23.761], [9.526, 0.433, 16.346], [6.203, 0.204, 20.006], [6.001, 6.568, 23.689], [0.754, 1.367, 21.756], [7.752, 2.613, 23.339], [1.058, 10.251, 18.006], [2.274, 7.71, 19.446], [9.501, 9.005, 23.748], [7.477, 8.385, 18.842], [7.709, 6.602, 19.527], [9.504, -0.048, 22.231], [7.379, 0.707, 17.804], [7.751, 6.608, 21.734], [2.628, 4.21, 17.764], [2.525, 9.177, 15.066], [10.155, 7.636, 18.477], [0.985, 1.435, 16.27], [2.508, 5.552, 16.218], [2.607, 2.96, 16.138], [2.338, 4.388, 14.415], [5.959, 2.317, 15.792], [7.834, 1.218, 15.805], [3.255, 7.541, 12.431], [7.678, 5.505, 17.841], [5.499, 5.099, 15.657], [9.807, 1.655, 11.936], [5.845, 7.851, 16.353], [4.193, 1.866, 19.669], [9.988, 9.039, 16.97], [8.46, 8.222, 16.001], [7.12, 1.553, 9.465], [0.587, 4.879, 18.082]]}, "run_times": ["melt and quench of 2 cells with the learned potential PET-MAD, 64 runs (162 atoms): 2,088 to 6,656 s each on 4 vCPUs (AMD EPYC, Intel Xeon).", "r²SCAN relaxation, 127 runs (162 atoms): 109 to 982 s each on 16 vCPUs (AMD EPYC, Intel Xeon).", "HSE06 single point, 4 runs (162 atoms): 477 to 1,001 s each on 16 vCPUs (AMD EPYC, Intel Xeon)."]}